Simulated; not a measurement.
{"formula": "CaHfRh2", "space_group": "P4/mmm", "property": "orbital make-up of the electronic states", "method": {"name": "r²SCAN, with Löwdin's projections of the states", "program": "our DFT code", "known_error": "In our tests on 61 crystals, our DFT code and VASP agreed within 0.05 eV on a centre and 1 point on a share nine times in ten, but another choice of orbitals often changes a share by 10 to 60% of itself, and typically moves a centre by 0.1 eV, or by 0.3 for an early metal's d and 0.7 for a metal's p."}, "notes": ["Our DFT code projects the states on free atoms' orbitals, made orthogonal by Löwdin's method, and our own script averages over energy, so counts and shares are approximate.", "A shell's centre is the mean energy of the middle 80% of its filled states, over all its element's atoms, and its marks are the means around their 10% and 90% points. Its count includes its share of the bonds, so a formally empty shell has one too.", "Energies are from the Fermi level, and states are counted down to −12 eV, or −17 for Hf 5d. A shell may have gaps between its marks, so its centre is a mean and needn't be a level. Weight in a distant band can pull a mark far out, and the centre too.", "Densities of states are of both spins, and are converged to about 5%, except beside narrow peaks and in dips. Those at the Fermi level are averaged over about 0.1 eV, so beside a steep edge they take in its tail.", "The rest of the states lies in shells that aren't named, such as most elements' outer s, or in no orbital, as between the atoms. Most metals' empty p shells aren't projected on, so their neighbours' counts and shares take in part of that weight.", "The empty d shell of Ca is projected on for the shares, and not for the counts.", "The d shell of Ca is wide enough to take in part of the neighbours' states, so its weight at the Fermi level can be too high.", "These states are calculated without spin–orbit coupling, which would split Hf 5d."], "values": {"filled_shells": {"Hf 5d": {"electrons_per_atom": 2.8, "centre_eV": -3.09, "lower_mark_eV": -4.4, "upper_mark_eV": -0.8}, "Rh 4d": {"electrons_per_atom": 8.5, "centre_eV": -2.6, "lower_mark_eV": -4.0, "upper_mark_eV": -1.4}}, "states_at_the_fermi_level_per_eV_per_atom": 0.36, "mean_states_per_eV_per_atom_in_ranges_from_the_fermi_level": {"−1.5 to 0 eV": 0.55, "−0.3 to 0 eV": 0.38, "0 to 0.3 eV": 0.36, "0 to 1.5 eV": 0.57}, "shares_at_the_fermi_level_percent": {"Rh 4d": 40, "Hf 5d": 19, "Ca 3d": 13, "the rest": 28}, "states_at_the_fermi_level_per_eV_per_atom_of_its_element": {"Ca 3d": 0.18, "Hf 5d": 0.28, "Rh 4d": 0.29}}, "structure": {"cell": {"a": 3.248, "c": 7.035}, "sites": [["Ca", "1a", 0, 0, 0], ["Hf", "1b", 0, 0, 0.5], ["Rh", "2h", 0.5, 0.5, 0.2861]], "relaxed_in": "r²SCAN", "starting_structure": "a calculated one from the Open Quantum Materials Database"}, "ground_state": {"method": "r²SCAN", "program": "our DFT code", "energy_above_hull_meV_per_atom": 0, "magnetic_order": "none"}, "notes_on_the_results": {"notes": ["Within 1.5 eV of the Fermi level the density of states, per eV and atom and averaged over about 0.1 eV, is highest (1.58) at the lower end of that range. Within 1.5 eV of the Fermi level it is lowest (0.33) at +0.05 eV."]}, "run_times": {"this_property": ["Our DFT code, r²SCAN single point with density of states, 2 runs (4 atoms, 605 k-points, 4,000-point k-mesh for the density of states): 23 to 26 s each on 4 vCPUs (AMD EPYC).", "Of these, the runs added for the analysis of the shells (methods run: r²SCAN) used 92 vCPU-seconds.", "Of these, the runs added for the analysis of the Fermi level (methods run: r²SCAN) used 1.7 vCPU-minutes.", "A calculation may also rest on runs that weren't added for it."]}}